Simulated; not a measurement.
{"material": "amorphous Pb₃₆Zr₃₄Al₃₀ oxide", "family": "optical oxide films and glasses", "design": {"base": "Zr", "second": "Al", "second_percent": 30, "third": "Pb", "third_percent": 36, "fourth": null, "fourth_percent": 0}, "nominal_atomic_percent": {"Al": 12.05, "O": 59.84, "Pb": 14.46, "Zr": 13.65}, "method": "One cell of this glass, which learned potentials quenched from the melt and DFT then relaxed. One cell's values scatter about the glass's. Springs kept the hot anions from pairing. So fast a quench leaves more disorder than a real glass has, and the composition may really crystallise or unmix. VASP then calculated the cells in r²SCAN+rVV10 at one k-point, without spin. A cell counts as relaxed if no force is over 0.15 eV/Å. A learned potential proposes how the ions follow a strain or a field, and directions in which it slides are pinned. That can leave one cell's modulus a fifth too high. The moduli are Voigt's averages, an upper bound. Neighbours are counted within 1.32 times the cation's usual distance to its three nearest anions, and their means are over the cations. The mean bond length averages each kind of bond's median. The formation energy is from the elements' crystals and molecules, whose runs had their own cutoff and k-meshes, with no correction. The electrons' responses are plain r²SCAN's. The spectrum is of independent electrons on a finer mesh, with the empty bands raised by HSE06's shift. Tauc's line is fitted where α is 30,000 to 200,000 per cm, and no gap is given where it ends well below the cells' lowest transitions. The index is at 633 nm, from ε∞ in a finite field, with that spectrum's dispersion.", "check_against_measurements": {"summary": "Against measurements on dense films and bulk glasses of oxides and oxynitrides, this method's mean error, and its root-mean-square error in a change, were: density 1% low and 5% (45 cases); Young's modulus 18% low and 21% (29 cases); index 1% high and 3% (34 cases); dielectric constant κ 3% low and 37% (76 cases); Tauc gap 13% low and 23% (31 cases, and 1 with no value). Over amorphous materials of all sorts, they were 1% high and 2% for 50 bond lengths, and 1% high and 13% for 53 coordination numbers. No formation energy or thermal conductivity was compared.", "properties": {"density": {"bar": "met", "least_change_taken_as_resolved": "12%"}, "Young's modulus": {"bar": "missed, with an error in a change of 21% (23% among films), against a bar of 11% and 64% for predicting no change", "least_change_taken_as_resolved": "26%"}, "refractive index": {"bar": "missed, with an error in a change of 4.1% among films, against a bar of 3.5% and 19% for predicting no change", "least_change_taken_as_resolved": "7%"}, "dielectric constant κ": {"bar": "missed, with an error in a change of 37% (45% among films), against a bar of 15% and 90% for predicting no change", "least_change_taken_as_resolved": "57%"}, "Tauc gap": {"bar": "missed, with an error in a change of 23%, against a bar of 9% and 39% for predicting no change", "least_change_taken_as_resolved": "26%"}, "mean bond length": {"bar": "missed, with an error in a change of 2.7% among films, against a bar of 2% and 22% for predicting no change", "least_change_taken_as_resolved": "4%"}, "mean coordination number": {"bar": "missed, with an error in a change of 13% (15% among films), against a bar of 10% and 69% for predicting no change", "least_change_taken_as_resolved": "17%"}}}, "known_limit": "In the comparison with measurements, five of nine films with much La or Zr had a calculated κ of 1.6 to 1.8 times the measured one, though two of LaLuO₃ had a third too little. So a rise in κ that comes from adding either may not be real.", "atoms_in_the_cell": {"Al": 12, "O": 61, "Pb": 15, "Zr": 14}, "density_g_per_cm3": 5.857, "youngs_modulus_gpa": 62.45, "mean_coordination": 4.829, "mean_bond_length_angstrom": 2.132, "formation_energy_ev_per_atom": -2.793, "static_dielectric_constant": 16.268, "refractive_index": 2.085, "tauc_gap_ev": 3.631, "bulk_modulus_gpa": 56.18, "shear_modulus_gpa": 23.75, "electronic_dielectric_constant": 4.135, "hse06_gap_between_levels_at_gamma_ev": 3.483, "failures": [], "structure_from_the_learned_potential": {"cubic_cell_side_angstrom": 11.741, "positions_angstrom": {"Al": [[2.057, 3.673, 2.121], [8.95, 4.746, 8.655], [1.991, 5.829, 8.874], [6.306, 0.592, 9.829], [11.376, 6.531, 7.029], [2.457, 6.783, 2.075], [5.668, 10.092, 3.463], [8.657, 10.43, 8.431], [11.62, 9.309, 5.543], [1.296, 8.936, 0.214], [3.512, 11.655, 9.104], [8.666, 2.533, 10.778]], "O": [[5.577, 6.731, 11.183], [4.205, 10.359, 10.092], [3.418, 6.609, 0.649], [8.512, 3.844, 0.165], [2.715, 0.899, 10.311], [1.181, 8.476, 4.661], [9.656, 9.783, 9.704], [3.372, 3.929, 0.966], [3.605, 6.372, 9.378], [8.565, 7.161, 0.283], [1.594, 5.355, 2.658], [10.121, 5.651, 7.812], [11.462, 0.051, 1.219], [7.227, 11.04, 9.195], [4.478, 10.952, 2.437], [9.765, 2.353, 6.355], [0.436, 1.411, 5.645], [9.06, 0.857, 4.284], [9.496, 0.024, 7.547], [2.662, 10.737, 7.88], [9.321, 1.014, 11.323], [6.463, 8.783, 2.543], [0.821, 2.828, 1.21], [3.96, 3.258, 10.109], [2.71, 2.751, 3.458], [8.865, 10.398, 1.11], [4.705, 9.038, 0.416], [1.8, 4.862, 10.387], [2.62, 1.712, 7.547], [5.748, 4.132, 11.621], [6.558, 5.889, 1.896], [3.856, 7.233, 3.086], [5.428, 2.27, 2.256], [1.367, 8.093, 1.765], [11.293, 9.03, 11.696], [2.05, 10.554, 0.535], [7.279, 3.341, 4.336], [0.315, 10.666, 6.595], [7.032, 1.306, 6.78], [2.077, 4.362, 7.857], [5.366, 8.269, 8.547], [5.02, 9.395, 4.933], [0.22, 5.6, 5.616], [2.182, 8.452, 10.51], [3.177, 1.125, 1.184], [10.684, 8.011, 6.272], [6.731, 11.447, 3.75], [9.575, 3.241, 9.399], [0.226, 11.46, 10.372], [2.691, 11.671, 4.561], [7.901, 3.926, 7.464], [0.896, 6.952, 8.163], [7.947, 9.348, 7.257], [5.545, 0.626, 11.453], [4.983, 1.666, 4.989], [0.573, 2.406, 10.371], [7.316, 2.023, 9.724], [7.886, 5.705, 9.668], [4.98, 0.785, 8.652], [7.382, 6.442, 6.203], [10.734, 10.382, 4.453]], "Pb": [[11.581, 4.178, 11.467], [5.522, 4.281, 3.372], [0.769, 9.62, 8.888], [5.768, 10.13, 7.337], [1.492, 3.709, 5.708], [8.374, 0.628, 1.93], [3.492, 7.893, 5.235], [8.756, 8.468, 2.096], [8.797, 4.633, 5.526], [0.902, 10.521, 2.904], [5.046, 2.522, 7.25], [10.018, 7.608, 10.346], [11.642, 6.703, 3.736], [8.367, 8.236, 5.491], [6.126, 6.147, 8.021]], "Zr": [[7.38, 5.468, 11.695], [1.169, 0.924, 0.058], [4.037, 10.971, 0.404], [4.241, 8.256, 10.236], [3.887, 1.126, 3.366], [2.198, 2.836, 9.29], [3.974, 5.169, 11.071], [10.303, 10.943, 11.384], [10.429, 0.437, 5.69], [5.289, 7.434, 1.567], [8.635, 1.961, 7.886], [7.109, 1.386, 4.793], [4.719, 2.426, 0.364], [1.918, 0.196, 6.346]]}}, "structure_relaxed_by_dft": {"cubic_cell_side_angstrom": 11.725, "positions_angstrom": {"Al": [[2.054, 3.671, 2.119], [8.935, 4.727, 8.637], [1.981, 5.831, 8.869], [6.295, 0.606, 9.819], [11.362, 6.518, 7.02], [2.453, 6.776, 2.067], [5.659, 10.076, 3.451], [8.642, 10.403, 8.413], [11.605, 9.293, 5.543], [1.287, 8.929, 0.216], [3.499, 11.645, 9.092], [8.645, 2.534, 10.762]], "O": [[5.573, 6.724, 11.17], [4.191, 10.352, 10.083], [3.414, 6.621, 0.642], [8.519, 3.839, 0.176], [2.716, 0.906, 10.303], [1.199, 8.475, 4.671], [9.646, 9.761, 9.683], [3.373, 3.936, 0.974], [3.598, 6.366, 9.365], [8.523, 7.174, 0.277], [1.587, 5.349, 2.641], [10.107, 5.632, 7.793], [11.427, 0.06, 1.215], [7.232, 11.054, 9.177], [4.465, 10.931, 2.434], [9.776, 2.34, 6.362], [0.458, 1.41, 5.607], [9.051, 0.857, 4.28], [9.478, 11.722, 7.519], [2.665, 10.718, 7.864], [9.295, 1.006, 11.273], [6.463, 8.772, 2.541], [0.817, 2.818, 1.22], [3.955, 3.254, 10.1], [2.699, 2.748, 3.458], [8.834, 10.384, 1.101], [4.711, 9.032, 0.41], [1.803, 4.858, 10.381], [2.602, 1.711, 7.544], [5.745, 4.127, 11.6], [6.541, 5.865, 1.898], [3.855, 7.218, 3.079], [5.422, 2.282, 2.253], [1.364, 8.091, 1.77], [11.27, 9.01, 11.682], [2.04, 10.541, 0.537], [7.275, 3.33, 4.331], [0.307, 10.669, 6.577], [7.022, 1.301, 6.785], [2.057, 4.362, 7.858], [5.352, 8.267, 8.532], [5.012, 9.371, 4.924], [0.236, 5.595, 5.615], [2.169, 8.444, 10.495], [3.173, 1.128, 1.184], [10.67, 7.994, 6.26], [6.72, 11.432, 3.735], [9.565, 3.232, 9.388], [0.222, 11.452, 10.354], [2.696, 11.643, 4.541], [7.894, 3.899, 7.445], [0.887, 6.959, 8.16], [7.925, 9.299, 7.273], [5.546, 0.626, 11.444], [4.978, 1.662, 4.988], [0.56, 2.407, 10.364], [7.286, 2.051, 9.71], [7.865, 5.684, 9.646], [4.97, 0.782, 8.641], [7.395, 6.418, 6.17], [10.72, 10.346, 4.435]], "Pb": [[11.553, 4.191, 11.466], [5.511, 4.295, 3.39], [0.754, 9.615, 8.884], [5.754, 10.123, 7.32], [1.505, 3.68, 5.693], [8.357, 0.639, 1.939], [3.497, 7.859, 5.235], [8.777, 8.464, 2.099], [8.827, 4.607, 5.505], [0.915, 10.483, 2.92], [5.052, 2.545, 7.248], [9.995, 7.581, 10.328], [11.614, 6.693, 3.74], [8.348, 8.239, 5.469], [6.127, 6.122, 7.981]], "Zr": [[7.37, 5.46, 11.68], [1.153, 0.925, 0.075], [4.029, 10.956, 0.399], [4.235, 8.246, 10.219], [3.884, 1.124, 3.354], [2.185, 2.84, 9.285], [3.975, 5.168, 11.056], [10.272, 10.924, 11.366], [10.431, 0.434, 5.673], [5.288, 7.428, 1.564], [8.634, 1.931, 7.889], [7.098, 1.381, 4.799], [4.709, 2.428, 0.358], [1.93, 0.194, 6.333]]}}, "run_times": ["melt and quench on the learned potential PET-MAD-S 1.6 (with VASP's single points, to correct its pressure), 6 runs (97 to 102 atoms): 3,457 to 6,679 s each on 4 vCPUs (AMD EPYC, Intel Xeon).", "r²SCAN+rVV10 relaxation in VASP, 6 runs (97 to 102 atoms): 372 to 1,242 s each on 16 vCPUs (AMD EPYC, Intel Xeon).", "r²SCAN response to a field in VASP, 4 runs (97 to 102 atoms): 1,659 to 2,988 s each on 16 vCPUs (AMD EPYC, Intel Xeon).", "r²SCAN response to a field in VASP (again, by damped steps, as the Born charges had missed their sum rule), 4 runs (97 to 102 atoms): 2,510 to 5,938 s each on 16 vCPUs (AMD EPYC).", "r²SCAN+rVV10 force constants in VASP, 4 runs (97 to 102 atoms): 618 to 967 s each on 16 vCPUs (AMD EPYC, Intel Xeon).", "r²SCAN+rVV10 elastic constants in VASP, 6 runs (97 to 102 atoms): 798 to 1,396 s each on 16 vCPUs (AMD EPYC, Intel Xeon).", "HSE06 levels in VASP, 4 runs (97 to 102 atoms): 264 to 365 s each on 16 vCPUs (AMD EPYC, Intel Xeon).", "r²SCAN optical spectrum in VASP, 4 runs (97 to 102 atoms): 676 to 948 s each on 16 vCPUs (AMD EPYC, Intel Xeon)."]}